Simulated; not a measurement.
{"formula": "ThAgPO", "space_group": "P4/nmm", "property": "refractive index and optical absorption", "method": {"name": "r²SCAN by independent particles, moved to HSE06's gap, without excitons, local fields, phonons or spin–orbit coupling", "program": "dft", "known_error": "In our tests on 54 crystals with direct gaps over 1.2 eV, it missed the refractive index measured below the gap by 3% on average, while Abbe numbers were about a quarter too high, and absorption near the edge was often only half the measured."}, "notes": ["The onsets share the error of HSE06's gap. In our tests on 80 compounds of Cu or Ag, HSE06 missed the measured gap by 0.35 eV on average, and was usually too narrow.", "Coordinates of k are in the reciprocal axes of the conventional cell.", "The remaining notes are on the crystal's structure and ground state.", "r²SCAN puts Cu's and Ag's filled d levels too high, so such a compound's gap is typically 0.6 to 1.1 eV too narrow, and can close."], "caution": "Some of these results are doubtful; see the notes after them.", "values": {"refractive_index_at_long_wavelengths": 3.53, "electronic_permittivity": 12.5, "refractive_index_at_589_nm": 3.95, "refractive_index_at_589_nm_by_polarisation": {"across c": 3.89, "along c": 4.08}, "birefringence_at_long_wavelengths": 0.332, "birefringence_at_589_nm": 0.194, "abbe_number": null, "onset_of_direct_absorption_at_1_per_μm_eV": 0.73, "onset_above_band_gap_eV": 0.32, "onset_of_direct_absorption_at_10_per_μm_eV": 2.33, "direct_absorption_at_589_nm_per_μm": 4.5, "efficiency_of_an_ideal_solar_cell_0.5_μm_thick_by_direct_absorption_percent": 8.5}, "structure": {"origin_choice": 2, "cell": {"a": 3.973, "c": 8.843}, "sites": [["Th", "2c", 0.25, 0.25, 0.3467], ["Ag", "2a", 0.75, 0.25, 0], ["P", "2c", 0.25, 0.25, 0.7989], ["O", "2b", 0.75, 0.25, 0.5]], "relaxed_in": "r²SCAN", "starting_structure": "a calculated one from the Materials Project"}, "ground_state": {"method": "r²SCAN", "program": "dft", "energy_above_hull_meV_per_atom": 0, "magnetic_order": "none"}, "notes_on_the_results": {"notes": ["Every transition is moved up by 0.26 eV, which makes the least direct gap 0.73 eV, as in HSE06. The band gap in HSE06 is 0.41 eV, and without phonons nothing is absorbed between the two.", "The transition across r²SCAN's least direct gap, at a point near k = (0, 0, 0.21), is allowed: its Kane energy 2|p|²/m is 1.55 eV, as a mean over polarisations (2.3 across c and 0.00 along c). That is summed over the 2 transitions within about 0.03 eV of the lowest.", "Some polarisation reaches 1 per μm at 0.73 eV, and at 2.22 eV all of them do, a spread of 1.48 eV. By axis, it is first reached at 0.73 eV across c and 2.22 eV along c.", "Up to 8 eV, the mean ε₂, smoothed, has peaks of 3.0 at 0.9 eV, 18 at 3.5 eV, 7.9 at 5.6 eV and 7.7 at 6.9 eV.", "Light of 589 nm lies above the direct gap, so the index there is the real part of a complex one, which we haven't tested and which can change fast with the wavelength. The mean index rises by 0.9646 from 656 to 486 nm, for an Abbe number of 3.1, which doesn't count, since the crystal absorbs at or near those wavelengths.", "Sunlight (AM1.5G) offers 66.9 mA/cm² above the band gap of 0.41 eV, of which a film 500 nm thick on a mirror, with no reflection at its front, absorbs 57.8 by direct transitions. With only the radiative loss of a perfect absorber with that gap, a film's efficiency would be 8.5%.", "Spin–orbit coupling, which is left out, narrows the least direct gap by 0.10 eV, and may move the onsets by as much."]}, "run_times": {"this_property": ["HSE06 single point with band energies, 6 runs (8 atoms, 147 k-points): from 27 s to 32 s (both of those: bands at 9 k-points) on 16 vCPUs (AMD EPYC), summing to 3.0 min.", "HSE06 single point (8 atoms, 147 k-points): 25 s on 16 vCPUs (AMD EPYC).", "r²SCAN single point with independent-particle optics, 2 runs (8 atoms, 256 k-points): 17 s (1 k-point for the optics, 35 empty bands) and 1.8 min (53 empty bands) on 4 vCPUs (AMD EPYC).", "Together these used 62 vCPU-minutes."]}}